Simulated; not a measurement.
{"formula": "CoGaSn", "space_group": "C2/m", "property": "electric field gradients and quadrupole couplings", "method": {"name": "r²SCAN", "program": "dft", "known_error": "In our tests on 74 crystals, none a known magnet or with a U, 83 quadrupole couplings lay typically 10% from the measured ones, but small ones can be far off, and in four salts with nearly degenerate d orbitals Fe's Mössbauer splittings were mostly 1.6 to 3 times too large."}, "notes": ["The gradients are for atoms at rest. Vzz is the tensor's principal value of largest size. A coupling is the size of eQVzz/h, for the isotope's tabulated quadrupole moment Q (Stone, IAEA, INDC(NDS)-0833, 2021).", "Spin–orbit coupling is left out, which can move the gradients at and beside Sn. In our tests it moved some heavy elements' by next to nothing, and Bi's in Bi₂Se₃ by over half.", "The gradients are those of the magnetic state, whose order, uneven filling of the orbitals or slight distortion can give a site a gradient or an asymmetry that the structure's symmetry forbids. Where it makes a site's atoms differ, the largest is given. An NQR line leaves out the hyperfine field of that order, which would split it.", "The remaining notes are on the crystal's structure and ground state.", "r²SCAN puts the magnetic metals Cr, Fe and Co too low in energy beside many of their compounds, so one that has been made can seem unstable, most of all where that element is among its competing phases. r²SCAN puts grey tin, the reference for Sn, about 0.1 eV per atom too far below white tin, the metal (against the real difference in Mehl et al., arXiv:2010.07168). So a metal's formation energy can be about 0.1 eV too high for each Sn atom, as our fit to measured intermetallics also finds, with a wide scatter. That changes its energy above the hull only where elemental Sn is a competing phase.", "r²SCAN can give a metal moments that are too large, or that the real one lacks, and can choose the wrong order."], "caution": "Some of these results are doubtful; see the notes after them.", "values": {"sites": {"Co": {"Vzz_1e21_V_per_m2": 6.52, "asymmetry": 0.3, "isotope": "59Co", "quadrupole_coupling_size_MHz": 66.2, "highest_NQR_line_MHz": 14.1}, "Ga": {"Vzz_1e21_V_per_m2": -4.77, "asymmetry": 0.55, "Vzz_axis": "at 43° to its shortest bond (to Co)", "isotope": "69Ga", "quadrupole_coupling_size_MHz": 19.7, "highest_NQR_line_MHz": 10.3}, "Sn": {"Vzz_1e21_V_per_m2": -14.9, "asymmetry": 0.52}}}, "structure": {"cell": {"a": 9.15, "b": 3.324, "c": 7.317, "beta": 118.85}, "sites": [["Co", "4i", 0.1512, 0, 0.1923], ["Ga", "4i", 0.1607, 0, 0.551], ["Sn", "4i", 0.4131, 0, 0.1387]], "relaxed_in": "r²SCAN", "starting_structure": "a calculated one from the Alexandria database"}, "ground_state": {"method": "r²SCAN", "program": "dft", "energy_above_hull_meV_per_atom": 159, "magnetic_order": "antiferromagnetic"}, "notes_on_the_results": {"notes": ["By Löwdin's projections, Ga's p orbital along the axis of Vzz holds 0.83 electrons, and the two across it 0.68 each on average. These counts move charge from anions to cations, so they compare only between sites with like neighbours, and to about 0.03 electron. In our tests an imbalance of under 0.2 electron followed the gradient poorly.", "At Co and Sn, a coarser mesh of k-points may change the gradient by up to a quarter, or by 0.04 × 10²¹ V/m² where it is small."]}, "run_times": {"this_property": ["r²SCAN single point with electric field gradients, 2 runs (12 atoms, spin-polarised): 62 s (480 k-points) and 2.0 min (1,152 k-points) on 16 vCPUs (AMD EPYC).", "r²SCAN single point (12 atoms, 576 k-points, spin-polarised): 84 s on 16 vCPUs (AMD EPYC).", "Together these used 72 vCPU-minutes."]}}